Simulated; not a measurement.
{"formula": "Mg2C", "space_group": "Fm-3m", "property": "infrared spectrum", "method": {"name": "r²SCAN, from the harmonic vibrations at Γ and the Born charges", "program": "dft", "known_error": "In our tests of r²SCAN on 200 measured infrared and Raman lines of 41 crystals, half of the frequencies were within 1.6% and nine in ten within 7%, soft ones worst, but no intensity was compared with a measurement."}, "notes": ["By symmetry, the optical modes are T2g, seen in Raman spectra alone; and T1u, seen in infrared spectra alone.", "The lines are at their harmonic, transverse frequencies. Stability away from Γ wasn't calculated. Intensities are areas, averaged over directions and for a mole of the formula as it's written. A relative one has the largest as 100, and is null where symmetry forbids the line. Only the main shares of the kinetic energy are given. A line with no motion named may still stretch bonds.", "The remaining notes are on the crystal's structure and ground state.", "The gap in r²SCAN is typically 20 to 30% too narrow, by our tests."], "values": {"infrared_active_lines": 1, "strongest_line_cm-1": 415, "its_intensity_km_per_mol": 3009, "total_intensity_km_per_mol": 3009, "highest_polar_longitudinal_frequency_cm-1": 580, "lines": [{"frequency_cm-1": 381, "symmetry": "T2g", "relative_intensity": null, "raman_active": true, "kinetic_energy": "Mg 100%"}, {"frequency_cm-1": 415, "symmetry": "T1u", "relative_intensity": 100, "raman_active": false, "kinetic_energy": "C 80%, Mg 20%", "motion": "stretches Mg–C"}]}, "structure": {"cell": {"a": 5.422}, "sites": [["Mg", "8c", 0.25, 0.25, 0.25], ["C", "4a", 0, 0, 0]], "relaxed_in": "r²SCAN", "starting_structure": "a calculated one from the Materials Cloud three-dimensional crystals database, as copied in the data set Massive Atomic Diversity"}, "ground_state": {"method": "r²SCAN", "program": "dft", "energy_above_hull_meV_per_atom": 161, "magnetic_order": "none"}, "notes_on_the_results": {"notes": ["The Born charges, as means over directions and each element's atoms, are 1.57 for Mg and −3.15 for C. A flat surface's strongest phonon polariton, at which the permittivity is −1, lies at 563 cm⁻¹."]}, "run_times": {"this_property": ["r²SCAN DFPT Γ-point phonons, permittivity and Born charges with their ground state (3 atoms, 7×7×7 k-mesh, 8×8×8 k-mesh for the field's response in a reduced basis): 17 s on 4 vCPUs (AMD EPYC)."]}}